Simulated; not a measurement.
{"formula": "MgZnO2", "space_group": "Pna2_1", "property": "band gap", "method": {"name": "HSE06, without phonons or spin–orbit coupling, but for the values that name the coupling", "program": "dft", "known_error": "In our tests on 31 oxides and halides of Zn, Cd, Ga, In, Ge, Sn or Sb, HSE06's gap was nearly always narrower than the measured one, by 0.55 eV on average."}, "values": {"band_gap_eV": 3.89, "gap_type": "direct", "valence_top_at": "Γ", "conduction_bottom_at": "Γ", "least_direct_gap_eV": 3.89, "band_gap_with_spin_orbit_eV": 3.88}, "measured": ["Measured on Mg0.5Zn0.5O (alloy): band gap 4.5 eV (film).", "Measured on MgZnO2 (alloy, P63mc): band gap 4.5 eV (film).", "Measured on Mg0.5Zn0.5O (alloy): band gap 4.5 eV (film, metastable solid solution)."], "structure": {"cell": {"a": 5.645, "b": 6.495, "c": 5.151}, "sites": [["Mg", "4a", 0.0864, 0.1249, 0], ["Zn", "4a", 0.0825, 0.6251, -0.0002], ["O", "4a", 0.0831, 0.1232, 0.6162], ["O", "4a", 0.0825, 0.6267, 0.6139]], "relaxed_in": "r²SCAN", "starting_structure": "a calculated one from the Alexandria database"}, "ground_state": {"method": "r²SCAN", "program": "dft", "energy_above_hull_meV_per_atom": 52, "band_gap_eV": 2.72, "magnetic_order": "none"}, "notes_on_the_results": {"notes": ["The gap with spin–orbit coupling is HSE06's, less the 0.01 eV that the coupling takes from the gap in r²SCAN on this structure."]}, "run_times": {"this_property": ["HSE06 single point (16 atoms, 54 k-points): 32 s on 16 vCPUs (Intel Xeon).", "r²SCAN+SOC single point with band energies (16 atoms, 48 k-points, with a search for the band edges): 4.5 min on 16 vCPUs (AMD EPYC).", "Together these used 81 vCPU-minutes.", "Of these, the runs added for a study of the band edges with spin–orbit coupling used 73 vCPU-minutes."]}}